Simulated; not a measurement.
{"formula": "Mg2HfRh4Ga", "space_group": "P4/mmm", "property": "orbital make-up of the electronic states", "method": {"name": "r²SCAN, with Löwdin's projections of the states", "program": "our DFT code", "known_error": "In our tests on 61 crystals, our DFT code and VASP agreed within 0.05 eV on a centre and 1 point on a share nine times in ten, but another choice of orbitals often changes a share by 10 to 60% of itself, and typically moves a centre by 0.1 eV, or by 0.3 for an early metal's d and 0.7 for a metal's p."}, "notes": ["Our DFT code projects the states on free atoms' orbitals, made orthogonal by Löwdin's method, and our own script averages over energy, so counts and shares are approximate.", "A shell's centre is the mean energy of the middle 80% of its filled states, over all its element's atoms, and its marks are the means around their 10% and 90% points. Its count includes its share of the bonds, so a formally empty shell has one too.", "Energies are from the Fermi level, and states are counted down to −12 eV, or −17 for Hf 5d, Ga 4s and Ga 4p. A shell may have gaps between its marks, so its centre is a mean and needn't be a level. Weight in a distant band can pull a mark far out, and the centre too.", "Densities of states are of both spins, and are converged to about 5%, except beside narrow peaks and in dips. Those at the Fermi level are averaged over about 0.1 eV, so beside a steep edge they take in its tail.", "The rest of the states lies in shells that aren't named, such as most elements' outer s, or in no orbital, as between the atoms. Most metals' empty p shells aren't projected on, so their neighbours' counts and shares take in part of that weight.", "These states are calculated without spin–orbit coupling, which would split Hf 5d."], "values": {"filled_shells": {"Hf 5d": {"electrons_per_atom": 2.9, "centre_eV": -3.1, "lower_mark_eV": -4.7, "upper_mark_eV": -1.0}, "Rh 4d": {"electrons_per_atom": 8.6, "centre_eV": -2.58, "lower_mark_eV": -4.3, "upper_mark_eV": -1.2}, "Ga 4s": {"electrons_per_atom": 1.2, "centre_eV": -7.26, "lower_mark_eV": -8.5, "upper_mark_eV": -3.4}, "Ga 4p": {"electrons_per_atom": 2.5, "centre_eV": -3.5, "lower_mark_eV": -5.6, "upper_mark_eV": -0.9}}, "states_at_the_fermi_level_per_eV_per_atom": 0.21, "mean_states_per_eV_per_atom_in_ranges_from_the_fermi_level": {"−1.5 to 0 eV": 0.67, "−0.3 to 0 eV": 0.26, "0 to 0.3 eV": 0.16, "0 to 1.5 eV": 0.32}, "shares_at_the_fermi_level_percent": {"Rh 4d": 52, "Hf 5d": 11, "Ga 4p": 11, "Ga 4s": 1, "the rest": 25}, "states_at_the_fermi_level_per_eV_per_atom_of_its_element": {"Hf 5d": 0.19, "Rh 4d": 0.22, "Ga 4s": 0.009, "Ga 4p": 0.19}}, "structure": {"cell": {"a": 4.368, "c": 6.226}, "sites": [["Mg", "1a", 0, 0, 0], ["Mg", "1d", 0.5, 0.5, 0.5], ["Hf", "1b", 0, 0, 0.5], ["Rh", "4i", 0, 0.5, 0.2409], ["Ga", "1c", 0.5, 0.5, 0]], "relaxed_in": "r²SCAN", "starting_structure": "a calculated one from the Open Quantum Materials Database"}, "ground_state": {"method": "r²SCAN", "program": "our DFT code", "energy_above_hull_meV_per_atom": 0, "magnetic_order": "none"}, "notes_on_the_results": {"notes": ["Within 1.5 eV of the Fermi level the density of states, per eV and atom and averaged over about 0.1 eV, is highest (1.76) at the lower end of that range. Within 1.5 eV of the Fermi level it is lowest (0.16) at +0.25 eV."]}, "run_times": {"this_property": ["Our DFT code, r²SCAN single point with density of states (8 atoms, 384 k-points, 2,475-point k-mesh for the density of states): 20 s on 16 vCPUs (AMD EPYC)."]}}